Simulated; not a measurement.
{"formula": "PbAmF7", "space_group": "P2_1", "property": "Bader charges", "method": {"name": "r²SCAN, with Bader's analysis of the density", "program": "our DFT code", "known_error": "In our tests on over 100 crystals, our DFT code's and VASP's mean charges of an element differed by 0.01 e in the median, and by about 0.3 e at most, in perchlorates, where our DFT code's match a calculation with all the electrons."}, "notes": ["Sites are numbered by element in the order of the structure's list, and are given only where an element's atoms differ by 0.05 e or more.", "A Bader charge is not an oxidation state: in a salt it's usually smaller, and in an alloy it also counts how the atoms share the space.", "Our own script averages the atoms' charges, and gives any maximum of the density on a bond between two like atoms of a non-metal or metalloid to those atoms.", "The values leave out spin–orbit coupling.", "The remaining notes are on the crystal's structure and ground state.", "Nearly all the compounds of Am from which the hull is built are copies of like elements' compounds, so a missing competing phase is likelier than usual.", "A partly filled 5f shell has several states in r²SCAN, and a calculation can end in one that is up to 0.1 eV per atom above the lowest, with another gap and another ranking of the magnetic orders. In our tests against measurement, r²SCAN bound trivalent americium too weakly, by about 0.8 eV for each Am atom, and tetravalent by 0.4. So it can make americium divalent where it really isn't.", "The ground state's moments on americium are the spins alone, without the orbital moments that spin–orbit coupling brings. In trivalent americium, the usual kind, the orbital moment cancels the spin, so americium may really have no moment.", "r²SCAN puts the filled 5f levels of americium too high and the empty ones too low, so the real gap may be much wider than r²SCAN's, as it was by 1.5 to 2 eV in our tests of three dioxides.", "The ground state's band edges weren't searched for again with spin–orbit coupling, so its gap with that may be too wide. The ground state's two gaps alone don't show whether spin–orbit coupling has inverted the bands.", "With spin–orbit coupling a gap in r²SCAN is usually too narrow, unless the bands are inverted, so it needn't be nearer the real one than the gap without.", "r²SCAN can choose the wrong magnetic order, or give one to a crystal that really has none."], "structure": {"cell": {"a": 6.263, "b": 5.85, "c": 8.455, "beta": 102.03}, "sites": [["Pb", "2a", 0.1886, 0, 0.2714], ["Am", "2a", 0.344, 0.991, 0.81], ["F", "2a", 0.031, 0.2277, 0.735], ["F", "2a", 0.0842, 0.7052, 0.7349], ["F", "2a", 0.1274, 0.9872, 0.0204], ["F", "2a", 0.2429, 0.9861, 0.5217], ["F", "2a", 0.3711, 0.3031, 0.2893], ["F", "2a", 0.4632, 0.7938, 0.2847], ["F", "2a", 0.476, 0.6855, 0.9712]], "relaxed_in": "r²SCAN", "starting_structure": "a guess, made by putting other elements into another crystal's structure, with its cell estimated from like compounds, by learned potentials and a fit to DFT's volumes"}, "values": {"mean_charges_e": {"Pb": 2.51, "Am": 2.43, "F": -0.71}, "charges_of_unlike_sites_e": {"F1": -0.7, "F2": -0.7, "F3": -0.69, "F4": -0.69, "F5": -0.7, "F6": -0.7, "F7": -0.76}, "mean_basin_volumes_Å3": {"Pb": 13.3, "Am": 16.8, "F": 16.0}}, "ground_state": {"method": "r²SCAN", "program": "our DFT code", "energy_above_hull_meV_per_atom": 36, "magnetic_order": "antiferromagnetic"}, "notes_on_the_results": {"notes": ["The basins leave out 6% of the cell, where the density is under 0.001 electrons per bohr³."]}, "run_times": {"this_property": ["Our DFT code, r²SCAN single point with Bader charges (36 atoms, 72 k-points, spin-polarised): 97 s on 16 vCPUs (AMD EPYC)."]}}